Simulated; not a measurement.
{"formula": "Mn2(AsO4)(OH)", "space_group": "Pnnm", "property": "effective masses", "method": {"name": "r²SCAN+U without spin–orbit coupling or phonons, as the bare bands' conductivity masses, averaged over each edge's carriers at 300 K", "program": "The DFT code and BoltzTraP2 26.3.1"}, "notes": ["A carrier's mass is the harmonic mean over directions.", "The distance to the next band is the least at one k-point, among the states within 0.1 eV of the edge.", "The masses are averaged over magnetic domains.", "The moments are held in their order, which a real crystal may have lost at 300 K. Another order, even of nearly the same energy, can halve or double a heavy mass.", "These masses can depend strongly on the U, and with the same U two codes differed by a quarter in one of our tests. Real carriers in such a crystal may hop as small polarons, which are left out.", "The remaining notes are on the crystal's structure and ground state.", "In our tests on oxides of divalent Mn or Ni, the gap in r²SCAN with a U was mostly too narrow, by up to 1.8 eV.", "r²SCAN+U can choose the wrong magnetic order, or give one to a crystal that really has none."], "caution": "Some of these results are doubtful; see the notes after them.", "structure": {"cell": {"a": 8.536, "b": 8.728, "c": 6.33}, "sites": [["Mn", "4e", 0, 0, 0.2481], ["Mn", "4g", 0.1422, 0.3672, 0], ["H", "4g", 0.2168, 0.0827, 0], ["As", "4g", 0.2452, 0.7451, 0], ["O", "4g", 0.1043, 0.609, 0], ["O", "4g", 0.1136, 0.128, 0], ["O", "4g", 0.4172, 0.6471, 0], ["O", "8h", 0.2249, 0.8592, 0.2154]], "relaxed_in": "r²SCAN+U (U = 1.7 eV on Mn)", "starting_structure": "a measured one from the Crystallography Open Database"}, "values": {"electron_mass_mₑ": 0.46, "electron_masses_by_direction_mₑ": {"along b": 0.44, "along c": 0.46, "along a": 0.48}, "electron_density_of_states_mass_mₑ": 0.45, "effective_density_of_conduction_states_at_300_K_per_cm3": 7.6e+18, "distance_to_the_next_conduction_band_of_its_spin_eV": 1.36, "hole_mass_mₑ": 6.8, "hole_masses_by_direction_mₑ": {"along b": 4.0, "along c": 7.7, "along a": 16}, "hole_density_of_states_mass_mₑ": 8.2, "effective_density_of_valence_states_at_300_K_per_cm3": 5.8e+20, "distance_to_the_next_valence_band_of_its_spin_eV": 0.0}, "ground_state": {"method": "r²SCAN+U", "program": "dft", "energy_above_hull_meV_per_atom": 0, "magnetic_order": "antiferromagnetic"}, "notes_on_the_results": {"notes": ["The magnetic cell is twice as large as the crystal's primitive cell. That folds the bands, so the next band can be the same one, brought from another wavevector.", "The remaining notes are on the crystal's structure and ground state.", "In rougher runs, whose k-points may differ, another magnetic order lies only 3.0 meV per Mn above the one that is given, and has a gap in r²SCAN+U that is about 0.3 eV narrower."], "on_the_method": {"known_error": "We have no test on magnets or on bands as narrow as its holes', whose masses depend strongly on the functional and the U, and whose real carriers often hop as small polarons."}}, "run_times": {"this_property": ["r²SCAN+U single point with band energies, 7 runs (72 atoms, 48 k-points, spin-polarised): from 98 s (bands at 24 k-points) to 6.3 min (bands at 160 k-points) on 16 vCPUs (AMD EPYC), summing to 36 min.", "BoltzTraP2, band interpolation and Boltzmann transport (72 atoms, 18 bands, 348 irreducible k-points): 3 s on 4 vCPUs (AMD EPYC).", "Together these used 9.5 vCPU-hours."]}}